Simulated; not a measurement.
{"formula": "BiGa2S4", "space_group": "P4/nnc", "property": "Seebeck coefficient against doping and temperature", "of": {"carriers": "electrons"}, "method": {"name": "Boltzmann equation at a constant relaxation time, on HSE06's bands with spin–orbit coupling, as our own script fitted them to its levels and r²SCAN's", "program": "The DFT code and BoltzTraP2 26.3.1", "known_error": "In our only tests with gaps over 1 eV in r²SCAN, on three oxides and TiCoSb, whose gaps reach 2.2 eV, it fell short of all 14 measured coefficients, typically by a third. Our checks add no k-points between the lines that a note describes, so a value can occasionally be off by several times what they show, above all where many bands cross near an edge, as in a supercell."}, "notes": ["Each mass is that of one parabolic band with as many electrons and the same conductivity or Seebeck coefficient.", "The values without an axis are for grains of all orientations side by side.", "While one sign of carrier conducts, the coefficient depends on how the relaxation time changes with energy, and not on its length. The second set of values has scattering in proportion to the density of states, which in doped crystals missed measurements by more, nearly always falling short, and sometimes had the wrong sign.", "The highest power factor is sought among the dopings of 10¹⁷ to 10²¹ per cm³ that give the coefficient the carriers' own sign, and leave the Fermi level within 0.5 eV of the gap.", "Doping only moves the Fermi level in the static crystal's bands, which is crude at 10²¹ per cm³. Phonon drag and polarons are left out, and whether the crystal can be so doped or so heated isn't calculated.", "The remaining notes are on the crystal's structure and ground state.", "Without spin–orbit coupling, the gap in r²SCAN of a compound of Pb, Bi or Po can be far wider than the real one, as it is in PbTe and Bi₂Te₃.", "With spin–orbit coupling a gap in r²SCAN is usually too narrow, so it needn't be nearer the real one than the gap without."], "structure": {"origin_choice": 2, "cell": {"a": 7.594, "c": 12.113}, "sites": [["Bi", "4e", 0.25, 0.25, 0.1201], ["Ga", "4c", 0.25, 0.75, 0.75], ["Ga", "4d", 0.25, 0.75, 0], ["S", "16k", 0.0891, 0.5903, 0.6252]], "relaxed_in": "r²SCAN", "starting_structure": "a calculated one from the Materials Project"}, "values": {"net_doping_per_cm3": [1e+18, 1e+19, 1e+20, 1e+21], "seebeck_coefficient_microvolt_per_K": {"300 K": [-661, -463, -263, -55], "600 K": [-695, -496, -297, -87], "900 K": [-711, -512, -313, -102]}, "seebeck_coefficient_with_scattering_by_density_of_states_microvolt_per_K": {"300 K": [-656, -458, -257, -33], "600 K": [-681, -483, -282, -65], "900 K": [-697, -498, -298, -84]}, "seebeck_coefficient_by_axis_microvolt_per_K": {"a": {"300 K": [-666, -468, -268, -55], "600 K": [-696, -497, -297, -84], "900 K": [-710, -511, -312, -99]}, "c": {"300 K": [-654, -455, -255, -54], "600 K": [-694, -495, -296, -91], "900 K": [-713, -514, -315, -106]}}, "conductivity_over_relaxation_time_1e18_per_ohm_m_s": {"300 K": [0.008, 0.08, 0.79, 6.3], "600 K": [0.0058, 0.058, 0.57, 4.3], "900 K": [0.0041, 0.041, 0.4, 3.1]}, "conductivity_over_relaxation_time_by_axis_1e18_per_ohm_m_s": {"a": {"300 K": [0.0073, 0.073, 0.72, 6.2], "600 K": [0.0054, 0.054, 0.53, 4.0], "900 K": [0.0038, 0.038, 0.37, 2.8]}, "c": {"300 K": [0.0095, 0.095, 0.93, 6.7], "600 K": [0.0066, 0.066, 0.64, 4.8], "900 K": [0.0047, 0.046, 0.45, 3.5]}}, "fermi_level_above_the_conduction_band_bottom_eV": {"300 K": [-0.15, -0.09, -0.03, 0.07], "600 K": [-0.34, -0.22, -0.1, 0.05], "900 K": [-0.55, -0.37, -0.19, 0.02]}, "conductivity_mass_in_electron_masses": {"300 K": [3.5, 3.5, 3.6, 4.5], "600 K": [4.9, 4.9, 5.0, 6.6], "900 K": [6.9, 6.9, 7.1, 9.2]}, "seebeck_mass_in_electron_masses": {"300 K": [3.7, 3.7, 3.5, 1.9], "600 K": [2.4, 2.4, 2.3, 1.5], "900 K": [1.8, 1.8, 1.7, 1.2]}, "highest_power_factor_over_relaxation_time_1e10_W_per_m_K2_s": {"300 K": 6.4, "600 K": 6.4, "900 K": 5.3}, "doping_at_that_power_factor_per_cm3": {"300 K": 2e+20, "600 K": 3e+20, "900 K": 3e+20}, "seebeck_coefficient_at_that_power_factor_microvolt_per_K": {"300 K": -185, "600 K": -198, "900 K": -204}, "gap_of_these_bands_eV": 2.4}, "ground_state": {"method": "r²SCAN", "program": "dft", "energy_above_hull_meV_per_atom": 0, "magnetic_order": "none"}, "notes_on_the_results": {"notes": ["The bands are r²SCAN's, corrected by a fit to HSE06's own levels at 34 k-points. Near the edges the fit misses a point that is left out of it by about 4 meV, on average.", "The bands have a gap of 2.40 eV, against a gap of 2.05 eV in r²SCAN with spin–orbit coupling.", "The sums count the calculated bands' states within 1.2 eV of the band edges, with BoltzTraP2's limit on the Fermi function's argument (fd._FD_XMAX) set to 60. For the second set, our script finds the mean squared velocity at each energy in bins of 0.005 meV, on up to eight randomly shifted k-meshes.", "BoltzTraP2 interpolated the bands from 133 k-points that symmetry leaves distinct, and misses further points near the edges by about 1 meV. The crystal's lattice planes lie up to 12.1 Å apart, so each k-point near a band edge was put on a line of 12 across the zone, at right angles to those planes. As a check, the sums were repeated with lines of half as many, and with a Fourier series that is smoother from one line to the next, each time with other random shifts. That changes the given tables of Seebeck coefficients and conductivities by 1% or less, with a coefficient's size taken as at least 86 μV/K and at most 500."]}, "run_times": {"this_property": ["r²SCAN+SOC single point with band energies, 6 runs (28 atoms, 18 k-points): from 15 s (bands at 4 k-points) to 61 s (bands at 38 k-points) on 16 vCPUs (AMD EPYC), summing to 3.5 min.", "Gaussian-process model of a hybrid's correction to the bands, 3 runs: 1 to 2 s each on 4 vCPUs (AMD EPYC), summing to 5 s.", "HSE06+SOC single point with band energies, 5 runs (28 atoms, 8 k-points, bands at 6 k-points, light settings): 1.8 to 3.0 min each on 32 vCPUs (AMD EPYC), summing to 12 min.", "r²SCAN+SOC single point with band energies, 2 runs (28 atoms, 18 k-points): 1.8 min (bands at 37 k-points) and 3.1 min (bands at 36 k-points) on 16 vCPUs (Intel Xeon).", "BoltzTraP2, band interpolation and Boltzmann transport, 3 runs (28 atoms, 19 bands): from 10 s (85 irreducible k-points) to 15 s (133 irreducible k-points) on 4 vCPUs (AMD EPYC), summing to 35 s.", "Together these used 8.7 vCPU-hours."]}}